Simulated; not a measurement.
{"film": "amorphous InGaZnO₄ of low density (4.75 g/cm³)", "defect": "one H in an oxygen vacancy", "method": "Plane-wave PAW DFT in VASP 6.6.1, with the potentials In_d, Ga_d_GW, Zn, O and H, at 450 eV, in a periodic amorphous cell of about 72 metal atoms, made self-consistent at the one k-point (¼, ¼, ¼). Each run begins with a rough one in PBEsol, which in a charged cell gives a BRMIX warning, as it starts from neutral atoms. Every run is a single point at a structure that r²SCAN relaxed in our DFT code, in a cell that a learned potential had quenched. A defect's structure is a minimum from a search about one site. It needn't be the lowest there, nor its charge the stable one. The cell has one defect for about 100 O, and a uniform background cancels any charge. Its O are matched to the perfect film's by the least movement, which also names any vacant site, and a distance from the defect is from the nearest of that site and its H. r²SCAN and LAK are meta-GGAs, and HSE06 is a screened hybrid. A shift is a core electron's binding energy, as XPS sees it, less its element's mean in the perfect cell. An initial-state shift has no hole, and is that of the depth of r²SCAN's 1s level, for the metals too. A shift with the hole comes from the cost in total energy of taking an electron from one atom's O 1s, In 3d, Ga 2p or Zn 2p shell and out of the cell, while the valence electrons relax, without spin, and the atoms and the other core electrons are held. That cost less the 1s level's depth is set against its mean over eight O, or two atoms of that metal, drawn at random from the perfect cell, and the difference is added to the initial-state shift. A defect's cell is aligned with the perfect one on the levels of the half of the atoms that lie furthest from the defect. The atoms described are any hydroxyl's O, the nearest metal to any H on metal and, where electrons are trapped, the nearby metal or pair of metals whose spheres gain most s electrons in r²SCAN. Beside an H, those must also match the metals that hold the electrons in our DFT code. If that leaves no O or no metal, the most changed one is added, which is that within 4 Å whose 1s level the defect moves most, up or down. In, Ga and Zn count as bonded to O within 2.65, 2.35 and 2.5 Å, and to H within 2.45, 2.2 and 2.25, and H to O within 1.3.", "film's_making": "The film is modelled by 8 cubic, periodic and stoichiometric cells of 168 atoms, with no surface and no hydrogen of their own. A learned potential cooled each from a melt, at 10 K/ps from 1,900 to 700 K, in a swollen box that it then released, which left it less dense, with wider voids. r²SCAN relaxed the cells to zero pressure, though a cube keeps a shear stress of about 1 GPa, and aged them: it put a vacancy (neutral, and +2) or a proton at each O, or a hydride beside each metal atom, relaxed, undid that and relaxed again, and kept any form that was over 0.04 eV lower with no O–O or metal–metal bond. A wider search can still find lower ones. A sputtered or ALD film isn't made so, and its structure may differ.", "known_errors": "An initial-state shift can have the wrong sign beside a defect: in our first 450 or so defects, r²SCAN's hole added 0.4 to 1.0 eV at a hydroxyl, and took 0.3 to 1.0 eV from a metal with trapped electrons, 0.2 ± 0.1 from a hydride's metal and 0.1 ± 0.2 from an O beside a vacancy. Beside a charged defect that was alone, with no free carriers, the shifts would be roughly 0.2 eV higher for each positive charge and lower for each negative one, which can be 100% of them, and that isn't added. The few drawn atoms leave the zero of the shifts with a hole unsure by about 0.04 eV, or 8% of a shift of 0.5 eV. In five defects' cells, a cutoff of 600 eV or four k-points moved r²SCAN's shifts by at most 0.01 eV, or 2% of their mean size. Between gases, such shifts were within about 5% of those of PySCF with all electrons, though each metal had only two or three gases. No larger cell was tried, and no second code has repeated a film.", "lab_check": "Against hydroxyls' measured O 1s shifts in eight crystalline hydroxides and oxyhydroxides, r²SCAN's were 14% (0.16 eV) off on average, mostly too small, which passes our bar of 25%. LAK's and HSE06's were 12% off. In amorphous InGaZnO₄, ZnGa₂O₄ and ZnAl₂O₄, seven separations of O 1s from a metal's line, less the same in that metal's own oxide, were 92% (0.23 eV) off in r²SCAN, which misses that bar, though the sources themselves scatter by 0.1 to 0.3 eV. The shifts of metal–metal bonds in GaSe and InSe had the right sign and were 33% too small, but are too few for a test. No shift at a vacancy or a hydride was checked.", "series": "XPS shifts: single H atoms in oxygen vacancies in amorphous InGaZnO₄ of low density (4.75 g/cm³)", "cell": {"name": "cell 3, site 135", "atoms_with_no_defect": "In24 Ga24 Zn24 O96", "side_Å": 13.65, "film's_density_g/cm³": 4.75}, "charge": "−1", "hydrogen_is": "H on metal", "metals_about_the_vacant_site_in_the_perfect_film": "In2Ga", "atoms_within_4_Å_of_the_defect_or_described_below,_by_their_numbers_in_this_cell,_xyz_in_Å": "the vacant site: -0.08 -0.08 -0.21; H 167: 0.00 0.00 0.00; Ga 45: 0.33 -0.35 1.58; In 16: 1.02 1.57 -0.55; O 117: 2.16 -0.16 1.74; O 137: -0.66 0.76 2.61; O 146: -0.14 -2.06 1.95; O 82: 0.23 1.67 -2.45; In 0: -2.16 -1.27 -2.13; O 159: 0.39 2.97 0.74; Zn 56: -0.46 -3.13 0.28; O 103: -0.18 -1.41 -3.06; O 128: 1.20 -2.92 -0.79; O 122: 2.93 1.03 -0.75; O 152: -1.82 -3.05 -1.01; In 5: 3.66 -0.69 0.30; In 19: -1.12 2.76 2.29; In 15: 0.54 0.17 -4.07; Zn 51: 0.93 -2.96 -2.79", "about_this_form": ["A wider search in r²SCAN has since found a lower form at this site and charge.", "In r²SCAN this form's highest filled level lies over the conduction edge or within 0.3 eV of it, so in a larger cell the band may take its electrons.", "Its H is bonded as at charge +1, and metals nearby trap the two further electrons. Except in Ga-rich films with no In, such forms nearly always lie over their site's form at +1 in HSE06, even with the Fermi level at the conduction edge."], "atoms": [{"line": "O 1s of atom 103", "is": "the most changed O within 4 Å", "neighbours_(and_how_many_O_each_metal_has)": "Zn at 1.92 Å (4 O), In at 2.01 Å (5 O), In at 2.19 Å (2 O)", "from_the_defect_Å": 3.15, "in_the_perfect_film": "Zn at 1.95 Å (4 O), In at 2.00 Å (4 O), In at 2.06 Å (5 O)", "moved_from_there_Å": 0.51, "initial-state_shift_in_r²SCAN_eV": -0.77, "of_which_the_change_from_the_perfect_film_eV": -0.83, "shift_with_the_hole_eV": {"r²SCAN": -1.1, "LAK": -1.12, "HSE06": -1.2}}, {"line": "Ga 2p of atom 45", "is": "the nearest metal to an H on metal", "neighbours": "O at 1.81, 1.81 and 1.85 Å; H at 1.65 Å; nearest metal In at 2.95 Å", "from_the_defect_Å": 1.65, "in_the_perfect_film": "O at 1.82, 1.82, 1.84 and 1.87 Å; nearest metal Ga at 3.04 Å", "moved_from_there_Å": 0.15, "initial-state_shift_in_r²SCAN_eV": 0.41, "of_which_the_change_from_the_perfect_film_eV": 0.65, "shift_with_the_hole_eV": {"r²SCAN": 0.2, "LAK": 0.19, "HSE06": 0.2}}, {"line": "In 3d of atom 0", "is": "a metal with a share of the trapped electrons", "neighbours": "O at 2.13 and 2.19 Å; nearest metal Zn at 3.25 Å", "from_the_defect_Å": 3.08, "in_the_perfect_film": "O at 2.00, 2.06, 2.07 and 2.08 Å; nearest metal Zn at 2.79 Å", "moved_from_there_Å": 2.15, "s_electrons_gained_in_r²SCAN": 0.34, "initial-state_shift_in_r²SCAN_eV": -0.51, "of_which_the_change_from_the_perfect_film_eV": -0.36, "shift_with_the_hole_eV": {"r²SCAN": -0.91, "LAK": -0.84, "HSE06": -1.03}}], "other_atoms_within_4_Å": {"columns": "the atom (and its neighbours), its distance from the defect in Å, its initial-state shift in r²SCAN, and the change in that from the perfect film, in eV", "rows": ["In 16 (3 O and 1 H, was 4 O) 1.96 0.49 0.57", "O 117 (InGaZn) 2.78 0.25 0.18", "O 137 (InGaZn) 2.80 0.13 0.28", "O 146 (Ga2Zn) 2.84 0.25 0.16", "O 82 (In2Ga) 2.86 0.24 0.06", "O 159 (In2Zn) 3.09 -0.08 0.21", "Zn 56 (4 O) 3.11 -0.41 -0.25", "O 128 (GaZn2, was InGaZn) 3.16 -0.52 0.10", "O 122 (In2Zn) 3.20 -0.13 0.25", "O 152 (InZn2) 3.53 -1.02 -0.43", "In 5 (5 O) 3.74 0.02 0.18", "In 19 (5 O) 3.76 0.06 0.14", "In 15 (5 O) 3.92 -0.01 -0.27", "Zn 51 (4 O) 4.00 -0.66 -0.69"]}, "initial-state_shifts_in_r²SCAN_of_the_cell's_95_O": {"mean_change_from_the_perfect_film_of_the_9_within_4_Å_eV": 0.0, "greatest_eV": {"here": 1.02, "at_the_same_sites_in_the_perfect_film": 0.85}, "number_over_+0.8_eV": {"here": 1, "at_the_same_sites_in_the_perfect_film": 1}}, "rough_addition_to_the_shifts_beside_the_defect_if_it_were_alone,_with_no_background_or_free_carriers,_as_a_point_charge_in_the_film's_calculated_static_permittivity_eV": -0.31, "mean_seconds_for_one_hole_on_16_vCPUs,_with_the_last_two_starting_from_r²SCAN's_orbitals": {"the start in PBEsol": 260, "r²SCAN": 396, "LAK": 414, "HSE06": 2198}, "run_times": ["r²SCAN ground state, with core levels and field gradients, in VASP, 2 runs (168 atoms): 928 to 964 s each on 16 vCPUs (Intel Xeon).", "single points with a core hole in r²SCAN, then LAK, then HSE06, in VASP, 3 runs (168 atoms): 3,044 to 3,393 s each on 16 vCPUs (AMD EPYC, Intel Xeon).", "LAK ground state, with core levels and field gradients, in VASP (168 atoms): 1,092 s on 16 vCPUs (AMD EPYC).", "HSE06 ground state, with core levels and field gradients, in VASP (168 atoms): 3,421 s on 16 vCPUs (Intel Xeon)."]}